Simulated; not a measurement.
{"formula": "Sc4PdPt2", "space_group": "R-3m", "property": "surface energy and work function", "of": {"face": "(0 0 0 1)", "termination": "Sc, with Pt at 1.01 Å beneath it as cut"}, "method": {"name": "r²SCAN on a slab", "program": "dft", "known_error": "In our r²SCAN tests, work functions were 0.2 eV too low on average and up to 0.7 (37 faces of 16 crystals), and five elements' mean surface energies within 21% of measurement; compounds' are untested."}, "notes": ["The surface stress is rough: in our test on one face of a metal, it went from 0.8 to 1.9 N/m with the mesh and the thickness.", "The cut breaks 16.3 Sc–Sc (3.18 Å) and 10.9 Sc–Pt (2.76 Å) bonds per nm², for the two new faces together.", "The slab is bare and stoichiometric. A learned potential (PET-OMat) chose its cut and starting positions, from which r²SCAN relaxed it. A reconstruction may have been missed, and no other thickness was tried.", "The values leave out spin–orbit coupling."], "structure": {"cell": {"a": 4.606, "c": 22.335}, "sites": [["Sc", "6c", 0, 0, 0.1275], ["Sc", "6c", 0, 0, 0.3781], ["Pd", "3a", 0, 0, 0], ["Pt", "6c", 0, 0, 0.2511]], "relaxed_in": "r²SCAN", "starting_structure": "a calculated one from the Alexandria database", "slab": {"atoms": 14, "thickness_A": 14.9, "surface_cell": {"a": 4.61, "b": 4.61, "gamma": 120.0}}}, "values": {"surface_energy_J_per_m2": 1.09, "work_function_eV": 2.66, "tensile_surface_stress_averaged_over_directions_N_per_m": 1.9, "outer_atoms_move_out_from_slab_middle_A": {"Sc": -0.07}}, "ground_state": {"method": "r²SCAN", "program": "dft", "energy_above_hull_meV_per_atom": 12, "magnetic_order": "none"}, "run_times": {"this_property": ["The learned potential PET-OMat, first guess at the structure, which DFT may not use (7 atoms): 8 s on 4 vCPUs (Intel Xeon).", "The learned potential PET-OMat, screening and relaxations of candidate slabs, 3 runs (at most 112 atoms): from 38 s (1 face) to 2.7 min (14 faces) on 16 vCPUs (Intel Xeon), summing to 4.1 min.", "r²SCAN relaxation in a fixed cell, 4 runs (cell with vacuum): from 12 s (14 atoms, 64 k-points, 5 steps) to 90 s (28 atoms, 40 k-points, 4 steps) on 16 vCPUs, summing to 3.5 min.", "r²SCAN single point, 4 runs: from 39 s (14 atoms, 144 k-points, cell with vacuum) to 2.4 min (7 atoms, 1,512 k-points) on 4 vCPUs (Intel Xeon), summing to 6.5 min.", "r²SCAN single point, 4 runs: from 34 s (14 atoms, 756 k-points) to 2.8 min (28 atoms, 84 k-points, cell with vacuum) on 16 vCPUs, summing to 5.6 min.", "Together these used 4.0 vCPU-hours.", "These runs were for 4 cuts of its faces together."]}}